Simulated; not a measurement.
{"molecule": "NiCl(NH2)", "what": "The cross section and rate for the ionisation of amidochloronickel by electrons, with its polarisability, in the gas", "formula": "H2ClNNi", "ligands": {"NH2": "amido"}, "about": "Each species is calculated as one molecule in vacuum, in its lowest form found. Molecules are chosen to fill series, and some have never been made.", "series": ["The ions of MCl(NH2), in the gas", "The ions of Ni(NH2)X, in the gas", "The ions of NiClX, in the gas", "The ions of NiCl₂₋ₙ(NH2)ₙ, in the gas"], "method": {"structure": "The lowest form found of the neutral, a triplet, from starts that the learned potential OrbMol-v2 proposed. It was relaxed in ωB97X-D3(BJ), in PySCF.", "cross_section": "The binary-encounter-Bethe (BEB) model of Kim and Rudd (Phys. Rev. A 50, 3954), a formula with no fitted constant, on the binding and kinetic energies of Hartree–Fock orbitals from PySCF 2.15.1. Those are in def2-TZVP. The level with the largest share (97%) of the orbital that ωB97X-D3(BJ)'s ion lacks is moved to ωB97M-V's vertical ionisation energy, as is any that lies above that, and the others keep Hartree–Fock's energies, which are often too deep. The rates depend strongly on those levels, so they're rougher than the peak. It's the total over all the ions that a collision gives, but leaves out excitation followed by autoionisation. Orbitals of like energies are listed together. Atoms beyond Ne have that basis uncontracted, and SBKJC core potentials, after Huo and Kim (Chem. Phys. Lett. 319, 576). Ionisation from those cores is left out.", "on_G₀W₀'s_levels": "The same sum, on ωB97X-D3(BJ)'s orbitals in that basis, with their binding energies from PySCF's G₀W₀ (density-fitted, by analytic continuation), and with no level moved. Each estimates a band of the photoelectron spectrum, without spin–orbit coupling, though beyond about 20 eV a real band often breaks up into satellites. Levels that DFT puts deeper than 40 eV only keep DFT's energies, and are marked so. A level's make-up is Löwdin's, in the free atoms' orbitals. Each spin has levels of its own, which only roughly stand for the ion's multiplets.", "dipole_and_polarisability": "ωB97M-V without its VV10 term, in PySCF, with all electrons in x2c-TZVPPall and diffuse functions. The polarisability is the electronic part alone, from the dipole in small static fields."}, "checks_against_measurements": ["On 1 measured peak cross section of a transition metal's compound, BEB on Hartree–Fock's levels is off by 0.30 Å² (2.0%), but that is too few to judge. BEB on G₀W₀'s levels is off by 9.7%.", "The rates, and the cross sections away from the peak, aren't checked.", "On 23 measured first photoelectron bands of transition metals' compounds (mostly closed shells), G₀W₀ is off by a mean of 0.25 eV (2.6%) and at most 0.7 eV, which passes the limit of 5% that was set beforehand. Their deeper levels aren't checked.", "On 16 measured polarisabilities (of hydrides, halides, three metallocenes and OsO4), ωB97M-V is off by a mean of 0.31 Å³ (3.6%), which passes the limit of 6% that was set beforehand, as do its trends. It had no case like this one, so this counts as unchecked."], "doubts": ["Some of these results are doubtful; see the notes after them."], "vertical_ionisation_energy_eV": {"ωB97M-V": 9.74, "PBE0-D3(BJ)": 9.62, "r²SCAN-D4": 9.5, "B2GP-PLYP-D3(BJ)": 9.75, "CCSD(T)": 9.77}, "Hartree–Fock_orbitals_[binding_eV,kinetic_eV,electrons]": [[10.6, 40.0, 1], [10.6, 46.6, 1, "moved to the ionisation energy"], [11.9, 29.1, 2], [12.0, 23.8, 2], [13.1, 29.4, 2], [14.0, 62.1, 1], [14.2, 82.7, 1], [16.6, 78.3, 1], [16.8, 50.9, 1], [17.7, 240.5, 1], [18.3, 185.3, 1], [19.0, 192.1, 1], [20.0, 238.1, 2], [20.6, 228.5, 1], [21.7, 238.5, 2], [28.4, 16.5, 1], [28.5, 18.3, 1], [29.9, 51.4, 2], [87.2, 125.8, 3], [94.2, 127.6, 3], [133.8, 66.3, 1], [139.7, 66.9, 1], [422.3, 601.9, 2]], "BEB_cross_section_Å²": {"10 eV": 0.0137, "12 eV": 0.21, "15 eV": 1.27, "20 eV": 3.1, "30 eV": 5.63, "50 eV": 7.85, "70 eV": 8.41, "100 eV": 8.33, "200 eV": 6.95, "500 eV": 4.35, "1000 eV": 2.74}, "its_peak": {"eV": 79, "Å²": 8.45}, "BEB_rate_coefficient_for_Maxwellian_electrons_m³_per_s": {"kT = 2 eV": {"value": 1.8e-16, "with_the_methods'_highest_and_lowest_ionisation_energies": [1.8e-16, 1.9e-16]}, "kT = 3 eV": {"value": 1.6e-15, "with_the_methods'_highest_and_lowest_ionisation_energies": [1.6e-15, 1.7e-15]}, "kT = 5 eV": {"value": 1.1e-14, "with_the_methods'_highest_and_lowest_ionisation_energies": [1.1e-14, 1.1e-14]}, "kT = 10 eV": {"value": 5.7e-14, "with_the_methods'_highest_and_lowest_ionisation_energies": [5.7e-14, 5.8e-14]}}, "on_G₀W₀'s_levels": {"G₀W₀_levels_[binding_eV,kinetic_eV,electrons,make-up]": [[10.2, 51.7, 1, "59% N 2p, 28% Cl 3p"], [10.2, 68.6, 1, "62% N 2p, 28% Cl 3p"], [10.6, 57.4, 1, "87% Cl 3p"], [10.9, 43.6, 1, "92% Cl 3p"], [11.0, 161.4, 1, "63% Ni 3d, 24% Cl 3p"], [11.2, 28.3, 1, "68% Cl 3p, 31% N 2p"], [11.2, 52.0, 1, "66% Cl 3p"], [11.6, 238.4, 1, "100% Ni 3d"], [11.7, 74.0, 1, "60% Cl 3p, 20% Ni 3d"], [12.2, 62.6, 1, "56% Cl 3p, 23% N 2p"], [12.4, 94.0, 1, "40% N 2p, 25% Ni 3d"], [12.6, 196.4, 1, "81% Ni 3d"], [13.0, 243.5, 1, "100% Ni 3d"], [13.5, 216.4, 2, "86% Ni 3d"], [14.2, 221.1, 1, "90% Ni 3d"], [14.9, 81.4, 1, "51% N 2p, 26% Ni 3d"], [15.8, 145.7, 1, "56% Ni 3d, 30% N 2p"], [16.9, 46.4, 1, "62% N 2p, 29% H 1s"], [17.1, 53.7, 1, "60% N 2p, 27% H 1s"], [23.8, 16.4, 2, "93% Cl 3s"], [26.7, 51.9, 2, "64% N 2s, 30% H 1s"], [75.0, 125.4, 3, "100% Ni 3p", "DFT's"], [77.6, 126.5, 3, "100% Ni 3p", "DFT's"], [116.0, 66.0, 1, "99% Ni 3s", "DFT's"], [118.5, 66.4, 1, "99% Ni 3s", "DFT's"], [392.2, 601.4, 2, "100% N 1s", "DFT's"]], "BEB_cross_section_Å²": {"12 eV": 0.357, "15 eV": 1.5, "20 eV": 3.39, "30 eV": 6.07, "50 eV": 8.54, "70 eV": 9.28, "100 eV": 9.37, "200 eV": 8.07, "500 eV": 5.19, "1000 eV": 3.29}, "its_peak": {"eV": 88, "Å²": 9.41}, "BEB_rate_coefficient_for_Maxwellian_electrons_m³_per_s": {"kT = 2 eV": 2.2e-16, "kT = 3 eV": 1.9e-15, "kT = 5 eV": 1.2e-14, "kT = 10 eV": 6.3e-14}, "agreement": "Its first level, at 10.18 eV, is 5% above ωB97M-V's vertical ionisation energy. Its peak is 11% above that on Hartree–Fock's levels, and its rate at kT = 3 eV is 16% above theirs."}, "in_ωB97M-V": {"dipole_moment_D": 3.69, "mean_polarisability_Å³": 8.26}, "atoms_in_ωB97X-D3(BJ)_Å": "Ni 0.000 0.000 0.000; Cl 1.725 -0.894 -0.834; N -1.441 0.758 0.702; H -2.308 0.283 0.914; H -1.527 1.733 0.952", "notes_on_the_results": {"doubts": ["In ωB97M-V, NiCl(NH2)⁺ at the neutral's structure is a mixture of spins (⟨S²⟩ is 1.56, against 0.75 for a pure doublet), and no energy is corrected for that."]}, "run_times": ["ωB97X-D3(BJ) relaxations of a neutral species, with its vibrations, and its single points in four functionals and with spin–orbit coupling, and its ions at that structure, its Hartree–Fock orbitals and its dipole in small fields, in PySCF (5 atoms): 685 s on 4 vCPUs (AMD EPYC).", "ωB97X-D3(BJ) single points of a neutral and its cation, with the neutral's Hartree–Fock orbitals and G0W0 levels, in PySCF (5 atoms): 81 s on 4 vCPUs (Intel Xeon)."]}